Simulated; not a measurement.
{"formula": "ThCdAsN", "space_group": "R-3m", "property": "spin–orbit splittings at the band edges", "method": {"name": "r²SCAN with spin–orbit coupling", "program": "dft", "known_error": "In our tests on 11 semiconductors with no atom heavier than tellurium, r²SCAN's split-off energies were typically 5% under the measured ones (in Carrier and Wei, arXiv:cond-mat/0403409), while its gaps are usually too narrow, and its spin splittings have had only one test against measurement (Sakano et al., arXiv:1205.3005)."}, "notes": ["The bands, and so the gap, were made self-consistent with spin–orbit coupling, with no atom moved.", "The crystal has an inversion, which with time reversal keeps every level twofold, so no band's spins are split.", "Coordinates of k are in the reciprocal axes of the conventional cell.", "The remaining notes are on the crystal's structure and ground state.", "With spin–orbit coupling a gap in r²SCAN is usually too narrow, so it needn't be nearer the real one than the gap without."], "structure": {"cell": {"a": 4.192, "c": 33.016}, "sites": [["Th", "6c", 0, 0, 0.1238], ["Cd", "6c", 0, 0, 0.3041], ["As", "6c", 0, 0, 0.3927], ["N", "6c", 0, 0, 0.1933]], "relaxed_in": "r²SCAN", "starting_structure": "a calculated one from the Alexandria database"}, "values": {"r²SCAN_gap_without_the_coupling_eV": 0.78, "r²SCAN_gap_with_the_coupling_eV": 0.68, "valence_top_at": "zone-boundary point k = (0, 0, 1.5)", "conduction_bottom_at": "Γ", "valence_spin_splitting_meV": 0, "valence_spin_splitting_coefficient_α_eV_Å": 0, "conduction_spin_splitting_meV": 0, "conduction_spin_splitting_coefficient_α_eV_Å": 0}, "ground_state": {"method": "r²SCAN", "program": "dft", "energy_above_hull_meV_per_atom": 22, "magnetic_order": "none"}, "notes_on_the_results": {"notes": ["Without the coupling, neither edge is a threefold level that lies clear of the other bands, so no split-off energy is given.", "The remaining notes are on the crystal's structure and ground state.", "The crystal lies 22 meV per atom above another structure of this formula, one from our own calculations in space group P4/nmm.", "At its size, the gap in r²SCAN is typically 20 to 40% too narrow, by our tests, and can be under half the real one."]}, "run_times": {"this_property": ["r²SCAN+SOC single point with band energies (8 atoms, 100 k-points, with a search for the band edges over many further k-points): 22 s on 16 vCPUs (Intel Xeon)."]}}